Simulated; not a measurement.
{"formula": "LiUI6", "space_group": "P-31m", "property": "effective masses", "method": {"name": "r²SCAN+rVV10 without spin–orbit coupling or phonons, as the bare bands' conductivity masses, averaged over each edge's carriers at 300 K", "program": "The DFT code and BoltzTraP2 26.3.1"}, "notes": ["A carrier's mass is the harmonic mean over directions.", "The distance to the next band is the least at one k-point, among the states within 0.1 eV of the edge.", "The masses are averaged over magnetic domains.", "The moments are held in their order, which a real crystal may have lost at 300 K. Another order, even of nearly the same energy, can halve or double a heavy mass.", "In reality an actinide's 5f bands are much changed by spin–orbit coupling and by correlation, which are left out, so the figures for any edge that is made of them are only a rough guide.", "The remaining notes are on the crystal's structure and ground state.", "A partly filled 5f shell has several states in r²SCAN, and a calculation can end in one that is up to 0.1 eV per atom above the lowest, with another gap and another ranking of the magnetic orders.", "The ground state's moments on uranium are the spins alone, without the orbital moments that spin–orbit coupling brings. The real moments on uranium, and their order, may be quite different, or they may vanish.", "r²SCAN puts the filled 5f levels of uranium too high and the empty ones too low, so the real gap may be much wider than r²SCAN's, as it was by 1.5 to 2 eV in our tests of three dioxides.", "r²SCAN+rVV10 can choose the wrong magnetic order, or give one to a crystal that really has none."], "caution": "Some of these results are doubtful; see the notes after them.", "structure": {"cell": {"a": 7.243, "c": 7.032}, "sites": [["Li", "1a", 0, 0, 0], ["U", "1b", 0, 0, 0.5], ["I", "6k", 0.325, 0, 0.2532]], "relaxed_in": "r²SCAN+rVV10", "starting_structure": "a calculated one from the Alexandria database"}, "values": {"electron_mass_mₑ": 6.0, "electron_masses_by_direction_mₑ": {"in the ab plane": 7.3, "along c": 4.3}, "electron_density_of_states_mass_mₑ": 9.5, "effective_density_of_conduction_states_at_300_K_per_cm3": 7.4e+20, "distance_to_the_next_conduction_band_of_its_spin_eV": 0.0, "hole_mass_mₑ": 1.2, "hole_masses_by_direction_mₑ": {"in the ab plane": 1.1, "along c": 1.6}, "hole_density_of_states_mass_mₑ": 1.9, "effective_density_of_valence_states_at_300_K_per_cm3": 6.5e+19, "distance_to_the_next_valence_band_of_its_spin_eV": 0.17}, "ground_state": {"method": "r²SCAN+rVV10", "program": "dft", "energy_above_hull_meV_per_atom": 0, "magnetic_order": "antiferromagnetic"}, "notes_on_the_results": {"notes": ["The magnetic cell is twice as large as the crystal's primitive cell. That folds the bands, so the next band can be the same one, brought from another wavevector.", "The remaining notes are on the crystal's structure and ground state.", "The crystal's relaxation began in space group C2/m with 8 atoms in the primitive cell, and ended within 0.03 Å of the higher symmetry of space group P-31m."], "on_the_method": {"known_error": "We have no test on magnets or on bands as narrow as its electrons', whose masses depend strongly on the functional, and whose real carriers often hop as small polarons."}}, "run_times": {"this_property": ["r²SCAN+rVV10 single point with band energies, 6 runs (16 atoms, 64 k-points, spin-polarised): from 42 s (bands at 1 k-point) to 99 s (bands at 320 k-points) on 16 vCPUs, summing to 7.6 min.", "BoltzTraP2, band interpolation and Boltzmann transport (16 atoms, 24 bands, 556 irreducible k-points): 12 s on 4 vCPUs (AMD EPYC).", "Together these used 2.0 vCPU-hours."]}}